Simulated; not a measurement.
{"film": "amorphous In–Ga–Zn oxide (In:Ga:Zn = 2:1:2)", "defect": "one added H", "method": "Plane-wave PAW DFT in VASP 6.6.1, with the potentials In_d, Ga_d_GW, Zn, O and H, at 450 eV, in a periodic amorphous cell of about 72 metal atoms, made self-consistent at the one k-point (¼, ¼, ¼). Each run begins with a rough one in PBEsol, which in a charged cell gives a BRMIX warning, as it starts from neutral atoms. Every run is a single point at a structure that r²SCAN relaxed in our DFT code, in a cell that a learned potential had quenched. A defect's structure is a minimum from a search about one site. It needn't be the lowest there, nor its charge the stable one. The cell has one defect for about 100 O, and a uniform background cancels any charge. Its O are matched to the perfect film's by the least movement, which also names any vacant site, and a distance from the defect is from the nearest of that site and its H. r²SCAN and LAK are meta-GGAs, and HSE06 is a screened hybrid. A shift is a core electron's binding energy, as XPS sees it, less its element's mean in the perfect cell. An initial-state shift has no hole, and is that of the depth of r²SCAN's 1s level, for the metals too. A shift with the hole comes from the cost in total energy of taking an electron from one atom's O 1s, In 3d, Ga 2p or Zn 2p shell and out of the cell, while the valence electrons relax, without spin, and the atoms and the other core electrons are held. That cost less the 1s level's depth is set against its mean over eight O, or two atoms of that metal, drawn at random from the perfect cell, and the difference is added to the initial-state shift. A defect's cell is aligned with the perfect one on the levels of the half of the atoms that lie furthest from the defect. The atoms described are any hydroxyl's O, the nearest metal to any H on metal and, where electrons are trapped, the nearby metal or pair of metals whose spheres gain most s electrons in r²SCAN. Beside an H, those must also match the metals that hold the electrons in our DFT code. If that leaves no O or no metal, the most changed one is added, which is that within 4 Å whose 1s level the defect moves most, up or down. In, Ga and Zn count as bonded to O within 2.65, 2.35 and 2.5 Å, and to H within 2.45, 2.2 and 2.25, and H to O within 1.3.", "film's_making": "The film is modelled by 7 cubic, periodic and stoichiometric cells of 161 atoms, with no surface and no hydrogen of their own. A learned potential cooled each from a melt, at 10 K/ps from 1,900 to 700 K, at no pressure. 1 more of this film's cells was dropped for beginning to crystallise. r²SCAN relaxed the cells to zero pressure, though a cube keeps a shear stress of about 1 GPa, and aged them: it put a vacancy (neutral, and +2) or a proton at each O, or a hydride beside each metal atom, relaxed, undid that and relaxed again, and kept any form that was over 0.04 eV lower with no O–O or metal–metal bond. A wider search can still find lower ones. A sputtered or ALD film isn't made so, and its structure may differ.", "known_errors": "An initial-state shift can have the wrong sign beside a defect: in our first 450 or so defects, r²SCAN's hole added 0.4 to 1.0 eV at a hydroxyl, and took 0.3 to 1.0 eV from a metal with trapped electrons, 0.2 ± 0.1 from a hydride's metal and 0.1 ± 0.2 from an O beside a vacancy. Beside a charged defect that was alone, with no free carriers, the shifts would be roughly 0.2 eV higher for each positive charge and lower for each negative one, which can be 100% of them, and that isn't added. The few drawn atoms leave the zero of the shifts with a hole unsure by about 0.04 eV, or 8% of a shift of 0.5 eV. In five defects' cells, a cutoff of 600 eV or four k-points moved r²SCAN's shifts by at most 0.01 eV, or 2% of their mean size. Between gases, such shifts were within about 5% of those of PySCF with all electrons, though each metal had only two or three gases. No larger cell was tried, and no second code has repeated a film.", "lab_check": "Against hydroxyls' measured O 1s shifts in eight crystalline hydroxides and oxyhydroxides, r²SCAN's were 14% (0.16 eV) off on average, mostly too small, which passes our bar of 25%. LAK's and HSE06's were 12% off. In amorphous InGaZnO₄, ZnGa₂O₄ and ZnAl₂O₄, seven separations of O 1s from a metal's line, less the same in that metal's own oxide, were 92% (0.23 eV) off in r²SCAN, which misses that bar, though the sources themselves scatter by 0.1 to 0.3 eV. The shifts of metal–metal bonds in GaSe and InSe had the right sign and were 33% too small, but are too few for a test. No shift at a vacancy or a hydride was checked.", "series": "XPS shifts: added H atoms in amorphous In–Ga–Zn oxide (In:Ga:Zn = 2:1:2)", "cell": {"name": "cell 1, site 73", "atoms_with_no_defect": "In28 Ga14 Zn28 O91", "side_Å": 12.74, "film's_density_g/cm³": 6.03}, "charge": "+1", "hydrogen_is": "a hydroxyl", "atoms_within_4_Å_of_the_defect_or_described_below,_by_their_numbers_in_this_cell,_xyz_in_Å": "H 161: 0.00 0.00 0.00; O 103: -0.38 0.32 0.86; O 121: 1.08 -0.82 -1.02; Ga 37: 1.24 0.66 1.82; Ga 30: 0.02 -2.36 -0.96; Zn 62: -1.50 -1.05 1.97; O 143: -1.38 -2.51 0.24; O 79: -1.34 -1.52 -2.13; O 85: 2.31 1.73 0.86; O 152: -0.25 1.55 -2.75; O 118: 1.92 -0.86 2.48; Ga 32: -2.75 -1.61 -0.69; In 17: 1.19 -0.11 -3.04; In 14: -1.31 2.42 2.01; O 132: 0.45 1.86 2.95; O 73: 1.33 -3.25 0.23; Zn 58: 3.09 1.47 -0.92; Zn 63: 1.22 -2.69 2.09; In 13: -2.37 1.04 -2.57; O 110: -3.33 -1.11 1.12; In 2: 2.85 -2.17 -0.88; In 18: -0.23 3.34 -1.58; O 150: -0.29 3.66 0.54; O 76: -2.12 0.57 3.05; O 84: -0.63 -2.66 2.76; O 151: -3.63 -0.14 -1.45", "about_this_form": ["The film doesn't go back once this defect is undone, so its changes include a lasting rearrangement."], "atoms": [{"line": "O 1s of atom 103", "is": "a hydroxyl's O", "neighbours_(and_how_many_O_each_metal_has)": "Ga at 1.91 Å (4 O), Zn at 2.08 Å (5 O), In at 2.57 Å (6 O); H at 0.997 Å", "from_the_defect_Å": 1.0, "in_the_perfect_film": "Ga at 1.86 Å (4 O), Ga at 1.92 Å (5 O), Zn at 1.97 Å (4 O)", "moved_from_there_Å": 0.39, "initial-state_shift_in_r²SCAN_eV": 0.96, "of_which_the_change_from_the_perfect_film_eV": 0.85, "shift_with_the_hole_eV": {"r²SCAN": 1.59, "LAK": 1.72, "HSE06": 1.62}}, {"line": "Ga 2p of atom 30", "is": "the most changed metal within 4 Å", "neighbours": "O at 1.85, 1.87, 1.94, 1.98 and 1.98 Å; nearest metal Ga at 2.81 Å", "from_the_defect_Å": 2.54, "in_the_perfect_film": "O at 1.91, 1.92, 1.92, 1.96 and 1.99 Å; nearest metal In at 2.95 Å", "moved_from_there_Å": 1.08, "initial-state_shift_in_r²SCAN_eV": 0.05, "of_which_the_change_from_the_perfect_film_eV": 0.3, "shift_with_the_hole_eV": {"r²SCAN": -0.02, "LAK": 0.02, "HSE06": -0.04}}], "other_atoms_within_4_Å": {"columns": "the atom (and its neighbours), its distance from the defect in Å, its initial-state shift in r²SCAN, and the change in that from the perfect film, in eV", "rows": ["O 121 (In2Ga, was In2GaZn) 1.70 -0.04 0.36", "Ga 37 (4 O) 2.29 -0.08 0.22", "Zn 62 (5 O, was 4 O) 2.68 0.22 0.10", "O 143 (InGa2Zn, was InGa2) 2.87 0.06 0.45", "O 79 (Ga3, was In2Ga2) 2.94 -0.37 -0.13", "O 85 (GaZn3) 3.01 -0.04 0.18", "O 152 (In4) 3.16 0.47 0.29", "O 118 (Ga2Zn) 3.26 0.20 0.29", "Ga 32 (5 O) 3.26 0.08 0.11", "In 17 (6 O, was 7 O) 3.26 0.14 0.16", "In 14 (6 O, was 5 O) 3.41 0.26 -0.04", "O 132 (In2Ga) 3.51 0.03 0.10", "O 73 (InGaZn2, was InGaZn) 3.52 0.36 0.56", "Zn 58 (5 O) 3.54 -0.31 0.05", "Zn 63 (4 O) 3.61 0.02 0.12", "In 13 (5 O, was 6 O) 3.65 0.29 0.05", "O 110 (In2GaZn) 3.68 0.12 0.00", "In 2 (5 O) 3.69 -0.20 0.26", "In 18 (5 O) 3.70 0.05 0.01", "O 150 (In2Zn2) 3.71 0.46 -0.01", "O 76 (In2Zn2) 3.76 0.15 0.11", "O 84 (InZn3) 3.88 0.43 -0.04", "O 151 (In2Ga) 3.91 -0.07 0.04"]}, "initial-state_shifts_in_r²SCAN_of_the_cell's_90_O_other_than_a_hydroxyl's": {"mean_change_from_the_perfect_film_of_the_13_within_4_Å_eV": 0.17, "greatest_eV": {"here": 1.2, "at_the_same_sites_in_the_perfect_film": 1.14}, "number_over_+0.8_eV": {"here": 1, "at_the_same_sites_in_the_perfect_film": 1}}, "rough_addition_to_the_shifts_beside_the_defect_if_it_were_alone,_with_no_background_or_free_carriers,_as_a_point_charge_in_the_film's_calculated_static_permittivity_eV": 0.2, "mean_seconds_for_one_hole_on_16_vCPUs,_with_the_last_two_starting_from_r²SCAN's_orbitals": {"the start in PBEsol": 599, "r²SCAN": 538, "LAK": 693, "HSE06": 3742}, "run_times": ["r²SCAN ground state, with core levels and field gradients, in VASP, 2 runs (161 to 162 atoms): 555 to 586 s each on 16 vCPUs (AMD EPYC, Intel Xeon).", "single points with a core hole in r²SCAN, then LAK, then HSE06, in VASP, 2 runs (162 atoms): 3,825 to 7,323 s each on 16 vCPUs (AMD EPYC).", "LAK ground state, with core levels and field gradients, in VASP (162 atoms): 683 s on 16 vCPUs (AMD EPYC).", "HSE06 ground state, with core levels and field gradients, in VASP (162 atoms): 3,198 s on 16 vCPUs (AMD EPYC)."]}